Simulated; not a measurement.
{"formula": "RbAgCoCl6", "space_group": "C2", "property": "band gap", "method": {"name": "HSE06, without phonons or spin–orbit coupling", "program": "dft", "known_error": "In our tests on 44 magnetic insulators of 3d metals, HSE06 missed the measured gap, mostly an edge of absorption, by 0.7 eV on average, and was usually too wide."}, "notes": ["Whether the gap is direct is judged in the zone of the magnetic cell, which is twice as large as the crystal's primitive cell and folds its bands.", "HSE06 can hold up moments and open a false gap in a compound that is really a metal, as many with one d electron or a mixed valence are.", "The remaining notes are on the crystal's structure and ground state.", "The crystal's structure is within 0.1 Å of space group P312.", "r²SCAN+U+rVV10 can choose the wrong magnetic order, or give one to a crystal that really has none.", "With a U, an order of the d orbitals can distort a crystal far more than it really does."], "caution": "The crystal's structure or ground state is in some doubt; see the notes after the results.", "values": {"band_gap_eV": 1.37, "gap_type": "direct", "least_direct_gap_eV": 1.37, "sizes_of_the_largest_moments_within_atomic_spheres_μB": {"Co": 2.69, "Ag": 0.63, "Cl": 0.23}}, "structure": {"cell": {"a": 6.321, "b": 11.032, "c": 7.304, "beta": 90.07}, "sites": [["Rb", "2a", 0, 0, 0], ["Ag", "2b", 0, 0.6656, 0.5], ["Co", "2b", 0, 0.3327, 0.5], ["Cl", "4c", 0.1279, 0.4959, 0.6961], ["Cl", "4c", 0.1755, 0.1844, 0.6929], ["Cl", "4c", 0.1863, 0.819, 0.6934]], "relaxed_in": "r²SCAN+U+rVV10 (U = 2.3 eV on Co)", "starting_structure": "a calculated one from the Alexandria database"}, "ground_state": {"method": "r²SCAN+U+rVV10", "program": "dft", "energy_above_hull_meV_per_atom": 96, "band_gap_eV": 0.58, "magnetic_order": "antiferromagnetic", "kind_of_order_is_decided_in_this_method": false}, "notes_on_the_results": {"notes": ["The remaining notes are on the crystal's structure and ground state.", "The crystal's relaxation began in space group P312 with 9 atoms in the primitive cell, and didn't keep that symmetry.", "The magnetic order is undecided, since the lowest states are too close to rank with confidence."]}, "run_times": {"this_property": ["HSE06 single point with band energies (18 atoms, 24 k-points, bands at 8 k-points, spin-polarised): 66 s on 32 vCPUs (AMD EPYC)."]}}